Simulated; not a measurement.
{"formula": "CeAgOTe", "space_group": "P4/nmm", "property": "magnetic ground state among collinear orders", "method": {"name": "r²SCAN", "program": "dft", "known_error": "On compounds of Ce, Yb and the actinides in our tests, it told rightly whether a magnet has a net moment or is an antiferromagnet in 29 of 41, and gave moments to 30 of 43 that have no magnetic order. Its competing phases and elements may have used any of our builds. Put on one zero, their energies agreed within 0.13 meV per atom in nine of ten, but about one magnetic run in fifty ended in another state."}, "notes": ["The moments are spins alone, and a site's is that within a sphere whose radius is about 0.4 of its atom's shortest bond.", "The values with spin–orbit coupling rest on a further run, with no atom moved and the spins started along c. All the others leave it out. A small change in Ce's spin doesn't show that the coupling matters little.", "r²SCAN leaves the 4f electron of trivalent Ce at the Fermi level, which can make an insulator a metal. A partly filled 4f shell has several states in r²SCAN, and a calculation can end in one that is up to 0.1 eV per atom above the lowest.", "Beside the open 4f shell of trivalent Ce, Eu or Yb, the gap in r²SCAN usually opens at the 4f levels, and was 4 to 8 times too narrow in our tests on five oxides.", "The moment on Ce is the spin alone, without the orbital moment, which opposes the spin and is usually larger."], "caution": "Some of these results are doubtful; see the notes after them.", "structure": {"origin_choice": 2, "cell": {"a": 4.196, "c": 9.965}, "sites": [["Ag", "2a", 0.75, 0.25, 0], ["Ce", "2c", 0.25, 0.25, 0.3853], ["O", "2b", 0.75, 0.25, 0.5], ["Te", "2c", 0.25, 0.25, 0.7991]], "relaxed_in": "r²SCAN", "starting_structure": "a calculated one from the Open Quantum Materials Database"}, "values": {"magnetic_order": "antiferromagnetic", "kind_of_order_is_decided_in_this_method": false, "net_moment_μB_per_formula_unit": 0.0, "site_moments_μB": {"Ce": [0.93, -0.93]}, "with_spin_orbit": {"sizes_of_spin_moments_μB": {"Ce": 0.92}}, "without_it_on_the_same_k_points": {"sizes_of_spin_moments_μB": {"Ce": 0.93}}, "list_of_orders": [{"order": "the ground state's order (spins opposed in half of the Ce–Ce pairs at 3.75 Å, half at 4.18 Å and half at 8.26 Å)", "energy_meV_per_magnetic_atom": -87}, {"order": "spins opposed in 1/4 of the Ce–Ce pairs at 3.75 Å, half at 4.18 Å and 1/4 at 8.26 Å", "energy_meV_per_magnetic_atom": -83}, {"order": "spins opposed in all of the Ce–Ce pairs at 3.75 Å, none at 4.18 Å and all at 8.26 Å", "energy_meV_per_magnetic_atom": -2.7}, {"order": "parallel spins", "energy_meV_per_magnetic_atom": 0}]}, "ground_state": {"method": "r²SCAN", "program": "dft", "energy_above_hull_meV_per_atom": 0}, "notes_on_the_results": {"notes": ["By their coarse meshes of k-points, the list's energies can be several meV off.", "The magnetic order is undecided, since the states that were compared may fill their orbitals differently. The values are for the one that ends lowest. Spins are opposed in half of the Ce–Ce pairs at 3.74 Å and in half at 4.20 Å. The spins form alternating (102) layers, 3.2 Å apart.", "This is the lowest state found from eight collinear starts. The list's distances and energies, per Ce, are from rougher runs with fewer k-points, on the structure relaxed from parallel spins. With the two compared states relaxed and with the full k-points, this state lies 90 meV per Ce below parallel spins. The list leaves out further states, from +0.6 up.", "In our runs on such 4f spins, the parallel order and the best opposed one mostly lie within a few meV, so a difference this large probably comes from another filling of the 4f orbitals. So the order is in doubt.", "In its magnetic order, a distortion shifts atoms by up to 0.02 Å, which is averaged out in the structure that is given. Before that averaging, Ce has 4 O (1 at 2.37 and 3 at 2.40 Å)."]}}